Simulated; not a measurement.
{"formula": "NaBaCrF6", "space_group": "P312", "property": "electric field gradients and quadrupole couplings", "method": {"name": "r²SCAN+U (U = 1 eV on Cr)", "program": "dft", "known_error": "In our tests on 74 crystals, none a known magnet or with a U, 83 quadrupole couplings lay typically 10% from the measured ones, but small ones can be far off, and in four salts with nearly degenerate d orbitals Fe's Mössbauer splittings were mostly 1.6 to 3 times too large."}, "notes": ["The gradients are for atoms at rest. Vzz is the tensor's principal value of largest size. A coupling is the size of eQVzz/h, for the isotope's tabulated quadrupole moment Q (Stone, IAEA, INDC(NDS)-0833, 2021).", "The gradients are those of the magnetic state, whose order, uneven filling of the orbitals or slight distortion can give a site a gradient or an asymmetry that the structure's symmetry forbids. Where it makes a site's atoms differ, the largest is given. An NQR line leaves out the hyperfine field of that order, which would split it.", "The remaining notes are on the crystal's structure and ground state.", "In our tests on five chlorides and bromides, the gap in r²SCAN with a U was up to 1.5 eV too narrow. We have tested no fluoride, whose gap may be several eV too narrow.", "r²SCAN+U can choose the wrong magnetic order, or give one to a crystal that really has none."], "caution": "The crystal's structure or ground state is in some doubt; see the notes after the results.", "structure": {"cell": {"a": 5.566, "c": 5.411}, "sites": [["Na", "1a", 0, 0, 0], ["Ba", "1d", "1/3", "2/3", 0.5], ["Cr", "1e", "2/3", "1/3", 0], ["F", "6l", 0.3785, 0.0568, 0.7968]], "relaxed_in": "r²SCAN+U (U = 1 eV on Cr)", "starting_structure": "a calculated one from the Alexandria database"}, "values": {"sites": {"Na": {"Vzz_1e21_V_per_m2": 0.75, "asymmetry": 0.0, "Vzz_axis": "along c", "isotope": "23Na", "quadrupole_coupling_size_MHz": 1.88, "highest_NQR_line_MHz": 0.94}, "Ba": {"Vzz_1e21_V_per_m2": -5.38, "asymmetry": 0.0, "isotope": "137Ba", "quadrupole_coupling_size_MHz": 30.7, "highest_NQR_line_MHz": 15.3}, "Cr": {"Vzz_1e21_V_per_m2": 0.037, "asymmetry": 0.0, "isotope": "53Cr", "quadrupole_coupling_size_MHz": 0.135, "highest_NQR_line_MHz": 0.068}, "F": {"Vzz_1e21_V_per_m2": 7.71, "asymmetry": 0.14}}}, "ground_state": {"method": "r²SCAN+U", "program": "dft", "energy_above_hull_meV_per_atom": 29, "magnetic_order": "ferromagnetic", "kind_of_order_is_decided_in_this_method": false}, "notes_on_the_results": {"notes": ["The remaining notes are on the crystal's structure and ground state.", "The crystal lies 29 meV per atom above another structure of this formula, one from the Materials Project in space group Pna2_1.", "The magnetic order is undecided, since the lowest states are too close to rank with confidence.", "The gap depends on the order: in r²SCAN+U and on the same k-points, another state, with opposed spins and no net moment, has a gap that is 0.07 eV wider."]}, "run_times": {"this_property": ["r²SCAN+U single point with electric field gradients (9 atoms, 392 k-points, spin-polarised): 62 s on 4 vCPUs (Intel Xeon)."]}}